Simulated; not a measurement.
{"formula": "SrPtH2Cl8", "space_group": "P-1", "property": "electric field gradients and quadrupole couplings", "method": {"name": "r²SCAN+rVV10", "program": "dft", "known_error": "In our tests on 74 crystals, 83 quadrupole couplings of various elements lay typically 10% from the measured ones, and within 25% four times in five, though small ones can be far off."}, "notes": ["The gradients are for atoms at rest. Vzz is the tensor's principal value of largest size. A coupling is the size of eQVzz/h, for the isotope's tabulated quadrupole moment Q (Stone, IAEA, INDC(NDS)-0833, 2021). A site's number counts its element's sites in the structure's order.", "Spin–orbit coupling is left out, which can move the gradients at and beside Pt. In our tests it moved some heavy elements' by next to nothing, and Bi's in Bi₂Se₃ by over half.", "Our tests had no ²H.", "The remaining notes are on the crystal's structure and ground state.", "In our tests on compounds of Rh, Ir, Pd, Pt or Au with oxygen or a halogen, the gap in r²SCAN+rVV10 was typically 30 to 50% narrower than HSE06's, which may itself be too wide."], "caution": "Some of these results are doubtful; see the notes after them.", "values": {"sites": {"Sr": {"Vzz_1e21_V_per_m2": -6.39, "asymmetry": 0.38, "isotope": "87Sr", "quadrupole_coupling_size_MHz": 47.1, "highest_NQR_line_MHz": 7.76}, "Pt": {"Vzz_1e21_V_per_m2": null}, "H": {"Vzz_1e21_V_per_m2": 1.34, "asymmetry": 0.08, "isotope": "2H", "quadrupole_coupling_size_MHz": 0.092, "highest_NQR_line_MHz": 0.071}, "Cl1": {"Vzz_1e21_V_per_m2": 27.1, "asymmetry": 0.19, "Vzz_axis": "towards a neighbouring Pt", "isotope": "35Cl", "quadrupole_coupling_size_MHz": 53.5, "highest_NQR_line_MHz": 26.9}, "Cl2": {"Vzz_1e21_V_per_m2": 26.8, "asymmetry": 0.42, "Vzz_axis": "at 72° to the line to its nearest atom, an H", "isotope": "35Cl", "quadrupole_coupling_size_MHz": 53.0, "highest_NQR_line_MHz": 27.2}, "Cl3": {"Vzz_1e21_V_per_m2": 26.6, "asymmetry": 0.16, "Vzz_axis": "towards a neighbouring Pt", "isotope": "35Cl", "quadrupole_coupling_size_MHz": 52.6, "highest_NQR_line_MHz": 26.4}, "Cl4": {"Vzz_1e21_V_per_m2": 22.6, "asymmetry": 0.27, "Vzz_axis": "towards a neighbouring H", "isotope": "35Cl", "quadrupole_coupling_size_MHz": 44.7, "highest_NQR_line_MHz": 22.6}}}, "structure": {"cell": {"a": 6.198, "b": 6.316, "c": 7.918, "alpha": 84.7, "beta": 70.32, "gamma": 77.93}, "sites": [["Sr", "1a", 0, 0, 0], ["Pt", "1b", 0, 0, 0.5], ["H", "2i", 0.2666, 0.6041, 0.7197], ["Cl", "2i", 0.2228, 0.1317, 0.6377], ["Cl", "2i", 0.2319, 0.6564, 0.4879], ["Cl", "2i", 0.2582, 0.0889, 0.2223], ["Cl", "2i", 0.2865, 0.5673, 0.8868]], "relaxed_in": "r²SCAN+rVV10", "starting_structure": "a calculated one from the Alexandria database"}, "ground_state": {"method": "r²SCAN+rVV10", "program": "dft", "energy_above_hull_meV_per_atom": 49, "magnetic_order": "none"}, "notes_on_the_results": {"notes": ["In 10²¹ V/m², Vzz comes out as −7.4 (asymmetry 0.89) at Pt. That isn't given as a value, since it's what is left of large parts that cancel, on which our codes have disagreed.", "By Löwdin's projections, Cl1's p orbital along the axis of Vzz holds 1.51 electrons, and the two across it 1.92 each on average; Cl2's p orbital along the axis of Vzz holds 1.50 electrons, and the two across it 1.92 each on average; Cl3's p orbital along the axis of Vzz holds 1.51 electrons, and the two across it 1.92 each on average. These counts move charge from anions to cations, so they compare only between sites with like neighbours, and to about 0.03 electron. In our tests such counts followed large changes of a gradient, but not always those of about 10%.", "Where the asymmetry is near 1, Vzz's sign and axis say little."]}, "run_times": {"this_property": ["r²SCAN+rVV10 single point with electric field gradients (12 atoms, 144 k-points): 17 s on 16 vCPUs (Intel Xeon).", "r²SCAN+rVV10 single point (12 atoms, 144 k-points): 18 s on 16 vCPUs (Intel Xeon).", "Together these used 9.3 vCPU-minutes."]}}